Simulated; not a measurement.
{"formula": "MgSnF4", "space_group": "P-1", "property": "infrared spectrum", "method": {"name": "r²SCAN, from the harmonic vibrations at Γ and the Born charges", "program": "dft", "known_error": "In our tests of r²SCAN on 200 measured infrared and Raman lines of 41 crystals, half of the frequencies were within 1.6% and nine in ten within 7%, soft ones worst, but no intensity was compared with a measurement."}, "notes": ["By symmetry, the optical modes are 15Ag, seen in Raman spectra alone; and 18Au, seen in infrared spectra alone.", "Only a few kinds of bond are examined in naming a mode's motion, so it may also stretch others.", "The lines are at their harmonic, transverse frequencies. Stability away from Γ wasn't calculated. Intensities are areas, averaged over directions and for a mole of the formula as it's written. A relative one has the largest as 100, and is null where symmetry forbids the line. Only the main shares of the kinetic energy are given.", "The values leave out spin–orbit coupling.", "The remaining notes are on the crystal's structure and ground state.", "The gap of a halide in r²SCAN is typically 25 to 35% too narrow, by our tests."], "caution": "Some of these results are doubtful; see the notes after them.", "structure": {"cell": {"a": 4.967, "b": 5.423, "c": 6.6, "alpha": 73.39, "beta": 71.06, "gamma": 89.87}, "sites": [["Mg", "1a", 0, 0, 0], ["Mg", "1e", 0.5, 0.5, 0], ["Sn", "2i", 0.231, 0.7337, 0.5722], ["F", "2i", 0.0183, 0.9669, 0.3066], ["F", "2i", 0.1864, 0.4475, 0.298], ["F", "2i", 0.2425, 0.3382, 0.8856], ["F", "2i", 0.3367, 0.8193, 0.8846]], "relaxed_in": "r²SCAN", "starting_structure": "a calculated one from the Alexandria database"}, "values": {"infrared_active_lines": 18, "strongest_line_cm-1": 375, "its_intensity_km_per_mol": 243, "total_intensity_km_per_mol": 2046, "highest_polar_longitudinal_frequency_cm-1": 560, "lines": [{"frequency_cm-1": 57, "symmetry": "Au", "relative_intensity": 97, "raman_active": false, "kinetic_energy": "F 47%, Sn 43%"}, {"frequency_cm-1": 66, "symmetry": "Ag", "relative_intensity": null, "raman_active": true, "kinetic_energy": "Sn 91%"}, {"frequency_cm-1": 97, "symmetry": "Au", "relative_intensity": 57, "raman_active": false, "kinetic_energy": "F 51%, Sn 34%"}, {"frequency_cm-1": 100, "symmetry": "Ag", "relative_intensity": null, "raman_active": true, "kinetic_energy": "F 53%, Sn 47%"}, {"frequency_cm-1": 125, "symmetry": "Ag", "relative_intensity": null, "raman_active": true, "kinetic_energy": "Sn 71%, F 29%"}, {"frequency_cm-1": 134, "symmetry": "Ag", "relative_intensity": null, "raman_active": true, "kinetic_energy": "F 51%, Sn 49%"}, {"frequency_cm-1": 143, "symmetry": "Au", "relative_intensity": 41, "raman_active": false, "kinetic_energy": "F 67%, Sn 23%"}, {"frequency_cm-1": 150, "symmetry": "Au", "relative_intensity": 9, "raman_active": false, "kinetic_energy": "F 83%"}, {"frequency_cm-1": 153, "symmetry": "Ag", "relative_intensity": null, "raman_active": true, "kinetic_energy": "F 99%"}, {"frequency_cm-1": 172, "symmetry": "Ag", "relative_intensity": null, "raman_active": true, "kinetic_energy": "F 93%"}, {"frequency_cm-1": 185, "symmetry": "Au", "relative_intensity": 6, "raman_active": false, "kinetic_energy": "F 81%, Mg 16%"}, {"frequency_cm-1": 213, "symmetry": "Au", "relative_intensity": 17, "raman_active": false, "kinetic_energy": "F 91%"}, {"frequency_cm-1": 220, "symmetry": "Ag", "relative_intensity": null, "raman_active": true, "kinetic_energy": "F 86%"}, {"frequency_cm-1": 227, "symmetry": "Ag", "relative_intensity": null, "raman_active": true, "kinetic_energy": "F 96%"}, {"frequency_cm-1": 237, "symmetry": "Au", "relative_intensity": 17, "raman_active": false, "kinetic_energy": "F 84%"}, {"frequency_cm-1": 257, "symmetry": "Au", "relative_intensity": 36, "raman_active": false, "kinetic_energy": "F 72%, Mg 27%"}, {"frequency_cm-1": 270, "symmetry": "Au", "relative_intensity": 98, "raman_active": false, "kinetic_energy": "F 68%, Mg 30%"}, {"frequency_cm-1": 277, "symmetry": "Ag", "relative_intensity": null, "raman_active": true, "kinetic_energy": "F 96%", "motion": "stretches Sn–F"}, {"frequency_cm-1": 281, "symmetry": "Ag", "relative_intensity": null, "raman_active": true, "kinetic_energy": "F 99%"}, {"frequency_cm-1": 297, "symmetry": "Au", "relative_intensity": 43, "raman_active": false, "kinetic_energy": "F 70%, Mg 27%"}, {"frequency_cm-1": 297, "symmetry": "Ag", "relative_intensity": null, "raman_active": true, "kinetic_energy": "F 98%"}, {"frequency_cm-1": 310, "symmetry": "Au", "relative_intensity": 32, "raman_active": false, "kinetic_energy": "F 75%, Mg 25%", "motion": "stretches Sn–F"}, {"frequency_cm-1": 345, "symmetry": "Au", "relative_intensity": 3, "raman_active": false, "kinetic_energy": "Mg 62%, F 31%", "motion": "stretches Mg–F"}, {"frequency_cm-1": 347, "symmetry": "Ag", "relative_intensity": null, "raman_active": true, "kinetic_energy": "F 98%", "motion": "stretches Mg–F"}, {"frequency_cm-1": 361, "symmetry": "Ag", "relative_intensity": null, "raman_active": true, "kinetic_energy": "F 99%", "motion": "stretches Mg–F"}, {"frequency_cm-1": 375, "symmetry": "Au", "relative_intensity": 100, "raman_active": false, "kinetic_energy": "Mg 71%, F 29%", "motion": "stretches Mg–F"}, {"frequency_cm-1": 392, "symmetry": "Au", "relative_intensity": 13, "raman_active": false, "kinetic_energy": "Mg 75%, F 24%", "motion": "stretches Mg–F"}, {"frequency_cm-1": 422, "symmetry": "Au", "relative_intensity": 97, "raman_active": false, "kinetic_energy": "F 80%, Mg 15%", "motion": "stretches Mg–F and Sn–F"}, {"frequency_cm-1": 426, "symmetry": "Au", "relative_intensity": 73, "raman_active": false, "kinetic_energy": "Mg 74%, F 24%", "motion": "stretches Mg–F"}, {"frequency_cm-1": 434, "symmetry": "Ag", "relative_intensity": null, "raman_active": true, "kinetic_energy": "F 94%", "motion": "stretches Sn–F"}, {"frequency_cm-1": 449, "symmetry": "Au", "relative_intensity": 60, "raman_active": false, "kinetic_energy": "F 57%, Mg 43%", "motion": "stretches Mg–F"}, {"frequency_cm-1": 475, "symmetry": "Ag", "relative_intensity": null, "raman_active": true, "kinetic_energy": "F 99%", "motion": "stretches Mg–F"}, {"frequency_cm-1": 496, "symmetry": "Au", "relative_intensity": 45, "raman_active": false, "kinetic_energy": "F 64%, Mg 36%", "motion": "stretches Mg–F"}]}, "ground_state": {"method": "r²SCAN", "program": "dft", "energy_above_hull_meV_per_atom": 27, "magnetic_order": "none"}, "notes_on_the_results": {"notes": ["The second strongest line, at 270 cm⁻¹, is 98% as strong as the strongest, so a small error could make them change places.", "The Born charges, as means over directions and each element's atoms, are 2.19 for Mg, 3.04 for Sn and −1.31 for F. A line's dipole needn't follow from the mean Born charges, since their principal values run from 1.65 to 2.60 for Mg and from −2.24 to −0.64 for F.", "The remaining notes are on the crystal's structure and ground state.", "Learned potentials relaxed some other structures of this formula and put them higher, and DFT didn't calculate them, so one may still be lower."]}, "run_times": {"this_property": ["r²SCAN DFPT Γ-point phonons, permittivity and Born charges with their ground state (12 atoms, 60 k-points, further k-points of its own for the field's response): 19 s on 16 vCPUs (AMD EPYC)."]}}